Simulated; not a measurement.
{"formula": "La3LuSe6", "space_group": "Pnnm", "property": "relaxed structure and ground state", "method": {"name": "r²SCAN", "program": "VASP 6.6.1", "in_general": "The crystal is relaxed with density functional theory in VASP, a plane-wave PAW code, using r²SCAN, a meta-GGA functional, with spin. DFT starts from a learned potential's guess (PET-MAD or PET-OMat) where that lies near the starting structure, and from the starting structure too where the guess goes far. A few collinear magnetic orders are tried wherever a moment survives, and the relaxation keeps the starting symmetry unless such an order lowers it. All this is at 0 K, for perfectly ordered crystals, without zero-point energy, spin–orbit coupling, a Hubbard U or long-range dispersion forces. VASP gives the energies, forces and stresses, and our own optimiser moves the atoms and the cell, with the stress corrected for the finite cutoff."}, "values": {"volume_Å3_per_atom": 27.46, "density_g_per_cm3": 6.44, "formation_energy_eV_per_atom": -2.299, "cohesive_energy_eV_per_atom": 5.43, "band_gap_eV": 0.79, "least_direct_gap_eV": 0.79, "magnetic_order": "none"}, "structure": {"cell": {"a": 14.764, "b": 17.778, "c": 4.185}, "sites": [["La", "4g", 0.2487, 0.1015, 0], ["La", "4g", 0.3178, 0.8498, 0], ["La", "4g", 0.4528, 0.281, 0], ["Lu", "2a", 0, 0, 0], ["Lu", "2c", 0, 0.5, 0], ["Se", "4g", 0.1052, 0.2469, 0], ["Se", "4g", 0.1229, 0.8884, 0], ["Se", "4g", 0.186, 0.7098, 0], ["Se", "4g", 0.1871, 0.4776, 0], ["Se", "4g", 0.4087, 0.5775, 0], ["Se", "4g", 0.478, 0.1045, 0]], "relaxed_in": "r²SCAN", "starting_structure": "a measured one from the Crystallography Open Database", "before_relaxation": {"space_group": "Pnnm", "cell": {"a": 14.62, "b": 17.574, "c": 4.154}, "sites": [["La", "4g", 0.2483, 0.0998, 0], ["La", "4g", 0.3191, 0.8488, 0], ["La", "4g", 0.4509, 0.2814, 0], ["Lu", "2a", 0, 0, 0], ["Lu", "2c", 0, 0.5, 0], ["Se", "4g", 0.105, 0.2457, 0], ["Se", "4g", 0.1255, 0.8902, 0], ["Se", "4g", 0.1866, 0.7102, 0], ["Se", "4g", 0.1875, 0.4764, 0], ["Se", "4g", 0.4091, 0.5785, 0], ["Se", "4g", 0.4767, 0.1051, 0]]}}, "measured": ["Measured at 193 K: a = 14.620 Å, b = 17.574 Å and c = 4.154 Å (Jin et al., Inorganic Chemistry, 2007; COD 4338937). The relaxed volume is 2.9% larger. In the measured cell, the relaxed fractional coordinates put every atom within 0.05 Å of its measured place."], "notes_on_the_results": {"notes": ["Relaxed La₃LuSe₆: space group Pnnm, 40 atoms in the primitive cell, 27.46 Å³ per atom, 6.44 g/cm³", "Neighbours: La1 has 8 Se at 3.00 to 3.39 Å. La2 has 7 Se at 2.96 to 3.16 Å. La3 has 8 Se at 3.05 to 3.24 Å. Lu1 and Lu2 have 6 Se at 2.69 to 2.85 Å [LuSe₆ octahedron, angles 84 to 96°]. Se1 and Se3 have 5 La at 3.00 to 3.34 Å. Se2 has 1 Lu at 2.69 Å and 3 La (1 at 2.96 and 2 at 3.05 Å). Se4 has 1 Lu at 2.79 Å and 4 La (2 at 3.09 and 2 at 3.18 Å). Se5 and Se6 have 2 Lu at 2.82 to 2.85 Å and 3 La at 3.12 to 3.39 Å.", "Formation energy: −2.299 eV per atom, from double hcp La (space group P6_3/mmc), hcp Lu (space group P6_3/mmc, ferromagnetic in r²SCAN, unlike the real metal; the moments lower it by about 25 meV per atom) and trigonal Se (space group P3_121).", "Magnetism: no moments survive from a start with parallel spins.", "Band gap (r²SCAN): 0.79 eV, direct, at Γ."]}, "run_times": {"this_calculation": ["The learned potential PET-MAD, first guess at the structure, which DFT may not use (40 atoms): 10 s on 4 vCPUs (AMD EPYC).", "VASP, r²SCAN single point, 2 runs (40 atoms): 61 min (24 k-points) and 2.0 h (6 k-points, spin-polarised, light settings) on 16 vCPUs.", "The learned potential PET-OMat, finite-difference Hessian to precondition DFT's relaxation (40 atoms): 13 s on 4 vCPUs (AMD EPYC).", "VASP, r²SCAN relaxation (40 atoms, 10 k-points, 13 steps): 5.3 h on 16 vCPUs (AMD EPYC).", "VASP, r²SCAN single point, unfinished (40 atoms, 32 k-points): 6.0 h on 16 vCPUs (AMD EPYC).", "VASP, r²SCAN single point with band energies (40 atoms, 24 k-points, bands at 73 k-points): 4.3 h on 16 vCPUs (Intel Xeon).", "Together these used 298 vCPU-hours."]}}